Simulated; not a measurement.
{"formula": "Rb2ScPu3O12", "space_group": "C2/m", "property": "electric field gradients and quadrupole couplings", "method": {"name": "r²SCAN+U (U = 1 eV on Pu)", "program": "dft", "known_error": "In our tests on 74 crystals, none a known magnet or with a U, 83 quadrupole couplings lay typically 10% from the measured ones, but small ones can be far off, and in four salts with nearly degenerate d orbitals Fe's Mössbauer splittings were mostly 1.6 to 3 times too large."}, "notes": ["The gradients are for atoms at rest. Vzz is the tensor's principal value of largest size. A coupling is the size of eQVzz/h, for the isotope's tabulated quadrupole moment Q (Stone, IAEA, INDC(NDS)-0833, 2021). A site's number counts its element's sites in the structure's order.", "Spin–orbit coupling is left out, which can move the gradients at and beside Pu. In our tests it moved some heavy elements' by next to nothing, and Bi's in Bi₂Se₃ by over half.", "The gradients are those of the magnetic state, whose order, uneven filling of the orbitals or slight distortion can give a site a gradient or an asymmetry that the structure's symmetry forbids. Where it makes a site's atoms differ, the largest is given. An NQR line leaves out the hyperfine field of that order, which would split it.", "The remaining notes are on the crystal's structure and ground state.", "With spin–orbit coupling a gap in r²SCAN+U is usually too narrow, so it needn't be nearer the real one than the gap without.", "r²SCAN+U can choose the wrong magnetic order, or give one to a crystal that really has none.", "With a U, an order of the f orbitals can distort a crystal far more than it really does."], "caution": "Some of these results are doubtful; see the notes after them.", "values": {"sites": {"Rb": {"Vzz_1e21_V_per_m2": 0.64, "asymmetry": 0.99, "isotope": "87Rb", "quadrupole_coupling_size_MHz": 2.08, "highest_NQR_line_MHz": 1.2}, "Sc": {"Vzz_1e21_V_per_m2": 2.34, "asymmetry": 0.53, "Vzz_axis": "towards a neighbouring O", "isotope": "45Sc", "quadrupole_coupling_size_MHz": 12.4, "highest_NQR_line_MHz": 2.58}, "Pu1": {"Vzz_1e21_V_per_m2": null}, "Pu2": {"Vzz_1e21_V_per_m2": null}, "O1": {"Vzz_1e21_V_per_m2": 4.23, "asymmetry": 0.15, "isotope": "17O", "quadrupole_coupling_size_MHz": 2.62, "highest_NQR_line_MHz": 0.783}, "O2": {"Vzz_1e21_V_per_m2": 4.88, "asymmetry": 0.47, "isotope": "17O", "quadrupole_coupling_size_MHz": 3.02, "highest_NQR_line_MHz": 0.871}, "O3": {"Vzz_1e21_V_per_m2": 5.66, "asymmetry": 0.3, "isotope": "17O", "quadrupole_coupling_size_MHz": 3.51, "highest_NQR_line_MHz": 1.03}, "O4": {"Vzz_1e21_V_per_m2": 5.57, "asymmetry": 0.49, "isotope": "17O", "quadrupole_coupling_size_MHz": 3.45, "highest_NQR_line_MHz": 0.992}}}, "structure": {"cell": {"a": 12.807, "b": 7.928, "c": 7.425, "beta": 121.74}, "sites": [["Rb", "4i", 0.3796, 0, 0.6653], ["Sc", "2a", 0, 0, 0], ["Pu", "2c", 0, 0, 0.5], ["Pu", "4e", 0.25, 0.25, 0], ["O", "4i", 0.0683, 0, 0.3302], ["O", "4i", 0.3156, 0, 0.0443], ["O", "8j", 0.124, 0.1906, 0.0572], ["O", "8j", 0.138, 0.2067, 0.6989]], "relaxed_in": "r²SCAN+U (U = 1 eV on Pu)", "starting_structure": "a calculated one from the Alexandria database"}, "ground_state": {"method": "r²SCAN+U", "program": "dft", "energy_above_hull_meV_per_atom": 101, "magnetic_order": "antiferromagnetic"}, "notes_on_the_results": {"notes": ["In 10²¹ V/m², Vzz comes out as +59.5 (asymmetry 0.19) at Pu1 and −41.3 (asymmetry 0.55) at Pu2. That isn't given as a value, since the f shell may be partly filled, and this calculation can't be relied on for which of its orbitals are filled.", "Where the asymmetry is near 1, Vzz's sign and axis say little.", "The remaining notes are on the crystal's structure and ground state.", "The crystal's relaxation began in space group R-3m with 18 atoms in the primitive cell, and didn't keep that symmetry.", "The ground state's moments on plutonium are the spins alone, without the orbital moments that spin–orbit coupling brings. The real moments on plutonium, and their order, may be quite different, or they may vanish.", "The electrons with a U may settle in several states, and this is the lowest that a search found in this cell.", "The ground state's band edges weren't searched for again with spin–orbit coupling, so its gap with that may be too wide."]}, "run_times": {"this_property": ["r²SCAN+U single point with electric field gradients (36 atoms, 72 k-points, spin-polarised): 99 s on 16 vCPUs (Intel Xeon)."]}}